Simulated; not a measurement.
{"formula": "Y2O3", "space_group": "Ia-3", "property": "sound speeds, the Debye temperature, and rough estimates of the thermal conductivity", "method": {"name": "Christoffel's equation for sound, starting from the crystal as relaxed in revPBE+D3", "program": "dft", "run_in": "revPBE+D3", "by_quantity": ["Debye temperature, longitudinal speed of sound, transverse speed of sound: revPBE+D3, from the elastic constants"], "in_general": "The elastic constants, from strained cells in the ground state's own method, give the speeds and the Debye temperature. Cahill's model gives the conductivity of a glass, and Slack's formula a rough one for the crystal, with no scattering calculated and the anharmonicity guessed from Poisson's ratio. In our test on 51 measured crystals, with r²SCAN's elastic constants, Slack's was typically off by a factor of 2.6, either way. The ground state's own program gives the stresses. Our own scripts fit the elastic constants to them, and apply the published formulas."}, "values": {"longitudinal_sound_speed_of_a_polycrystal_in_km/s": 6.65, "shear_sound_speed_of_a_polycrystal_in_km/s": 3.49, "Debye_mean_of_the_sound_speeds_in_km/s": 3.9, "highest_sound_speed_in_any_direction_in_km/s": 6.8, "lowest_sound_speed_in_any_direction_in_km/s": 3.19, "acoustic_impedance_of_a_polycrystal_in_MRayl": 33.5, "Debye_temperature_from_the_elastic_constants_in_K": 472, "least_lattice_thermal_conductivity_at_300_K_by_Cahill's_model_in_W/(m_K)": 1.06, "lattice_thermal_conductivity_at_300_K_by_Slack's_formula_in_W/(m_K)": 3.0}, "structure": {"cell": {"a": 10.601}, "sites": [["Y", "8a", 0, 0, 0], ["Y", "24d", 0.2824, 0, 0.25], ["O", "48e", 0.098, 0.1415, 0.6295]], "relaxed_in": "revPBE+D3", "starting_structure": "a measured one from the Crystallography Open Database"}, "notes_on_the_results": {"notes": ["Sound, from the elastic constants by the DFT code's revPBE+D3: in a polycrystal 6.65 km/s lengthwise and 3.49 in shear, from a bulk modulus of 141 GPa, a shear modulus of 61.3 GPa and a density of 5.04 g/cm³. Its acoustic impedance is 33.5 MRayl.", "The three waves' speeds in km/s are 6.44, 3.71 and 3.71 along a. Over all directions they range from 3.19 to 6.80.", "Debye temperature: 472 K, from a mean speed of 3.90 km/s, which is over the single crystal's directions and weights the slowest waves most.", "Cahill's model gives 1.06 W/(m K) at 300 K for the conductivity that its lattice would have as a glass, which is roughly the least that it could have.", "Slack's formula gives 3 W/(m K) at 300 K, for 40 atoms in the primitive cell and a Grüneisen parameter of 1.83, which is only guessed from Poisson's ratio, 0.31. No scattering of phonons was calculated."]}, "run_times": {"this_calculation": ["revPBE+D3 relaxation in a fixed cell for the elastic constants, 3 runs (40 atoms, 32 k-points): from 5 s (1 step) to 57 s (5 steps) on 16 vCPUs, summing to 1.7 min."]}}